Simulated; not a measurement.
{"material": "amorphous Al₂Sn₂O₇ on AlGaAs₂", "family": "amorphous insulators on silicon, germanium and other cubic channels", "design": {"channel": "AlGaAs2", "host": "Sn", "guest": "Al", "share": 0.5, "nitrogen": 0}, "what": "one cell of amorphous Al₂Sn₂O₇", "formula": "Al22Sn22O77", "method": "Quenched from the melt with the learned potential PET-MAD, which also gave the vibrations, and relaxed with its cell in r²SCAN (our DFT code). The gap with vibrations is from one snapshot, so its difference from the gap at rest is noisy. A gap is at Γ. It passes over one filled level for every 20 anions, and up to as many empty ones that are spread over fewer than ten atoms. The optical permittivity is from r²SCAN in VASP.", "check_against_measurements": {"summary": "This method failed its check, against internal photoemission from one group on 12 channels and photoemission from seven groups on silicon. Between channels, a change in the insulator's conduction edge over the channel's valence edge was 0.68 eV off (root mean square), where 0.5 was allowed and predicting no change gives 0.70. A change of insulator was 0.69 eV off for electrons, against 0.64, and 0.87 for holes, against 0.92. Without silica, both were about twice as far off as predicting no change. Against internal photoemission, the conduction edges of insulators other than silica lay 0.5 eV too low on silicon, on average, and 0.5 eV too high on germanium. Barriers for holes were 0.7 eV too high on average, and Al₂O₃'s and HfO₂'s on silicon 0.9 to 2.3 eV too high. Nine of the alloy channels weren't compared, SiGe among them. The channel's gap, which the barrier for electrons subtracts, is unchecked, as are the density, the permittivity and the bonds.", "properties": {}}, "caveats": ["By our own rule, a cell is partly crystallised if its cations' strongest Bragg peak is over half a perfect crystal's. Glassy ones have 0.15 to 0.4 of it, and some lie between.", "The hybrid's gaps of these glasses can miss those of real films by about 2 eV either way. Silica's is 9.9 eV against a measured 8.9 (Afanas'ev and Stesmans, 2000)."], "quench_ps": 14.1, "partly_crystallised": false, "density_g_cm3": 4.66, "optical_permittivity_zz": 3.33, "gap_ev": {"r2scan": 2.077, "hse06": 3.131, "dielectric_dependent_pbe0": 4.363, "dielectric_dependent_pbe0_with_vibrations": 4.138}, "cations": {"Al": {"anions_around": 4.636, "median_bond_angstrom": 1.809}, "Sn": {"anions_around": 5.455, "median_bond_angstrom": 2.047}}, "largest_force_left_ev_angstrom": 0.055, "structure_from_learned_potential": {"lattice_angstrom": [[11.66, 0.0, 0.0], [0.0, 11.66, 0.0], [0.0, 0.0, 11.66]], "sites_fractional": [["O", 0.2215, 0.8953, 0.3744], ["O", 0.2454, 0.5852, 0.0009], ["O", 0.1312, 0.4455, 0.5651], ["O", 0.6232, 0.2903, 0.7723], ["Al", 0.8796, 0.8947, 0.0808], ["O", 0.4976, 0.8987, 0.5055], ["Al", 0.9665, 0.3837, 0.4635], ["O", 0.3414, 0.9195, 0.0535], ["Al", 0.3513, 0.6728, 0.4793], ["O", 0.6873, 0.6397, 0.553], ["O", 0.6446, 0.7586, 0.3665], ["O", 0.7375, 0.9423, 0.0796], ["Sn", 0.646, 0.6282, 0.9279], ["O", 0.8253, 0.3639, 0.3952], ["Al", 0.5334, 0.1998, 0.1561], ["O", 0.4144, 0.757, 0.3621], ["Al", 0.5809, 0.768, 0.5104], ["Al", 0.5376, 0.9424, 0.6464], ["Al", 0.1549, 0.2797, 0.5625], ["Al", 0.8444, 0.3077, 0.2561], ["Sn", 0.9067, 0.7375, 0.8692], ["O", 0.9813, 0.2692, 0.2182], ["Sn", 0.6951, 0.3542, 0.0235], ["Sn", 0.2342, 0.9198, 0.2003], ["O", 0.8626, 0.626, 0.7393], ["Al", 0.2818, 0.8529, 0.7038], ["Sn", 0.0154, 0.1123, 0.2499], ["O", 0.0521, 0.7185, 0.6161], ["Al", 0.4665, 0.9892, 0.1315], ["O", 0.3402, 0.5141, 0.4993], ["O", 0.4412, 0.2665, 0.2824], ["Sn", 0.3079, 0.4446, 0.6549], ["O", 0.8345, 0.5758, 0.975], ["O", 0.5884, 0.464, 0.9356], ["O", 0.6365, 0.4328, 0.5643], ["O", 0.8073, 0.6064, 0.3288], ["Sn", 0.1593, 0.4802, 0.0971], ["Al", 0.7561, 0.7277, 0.6689], ["O", 0.6462, 0.835, 0.6372], ["O", 0.0449, 0.6264, 0.8675], ["O", 0.1702, 0.1283, 0.5849], ["O", 0.1646, 0.0725, 0.1935], ["Sn", 0.7605, 0.5095, 0.4695], ["Sn", 0.6057, 0.1279, 0.8605], ["O", 0.8571, 0.8403, 0.7407], ["O", 0.4879, 0.5501, 0.265], ["O", 0.7736, 0.1739, 0.2724], ["O", 0.0522, 0.9317, 0.5592], ["O", 0.541, 0.9754, 0.9473], ["O", 0.0506, 0.3888, 0.0149], ["O", 0.4626, 0.4757, 0.7286], ["Al", 0.3325, 0.225, 0.9889], ["Sn", 0.1715, 0.13, 0.7619], ["O", 0.8743, 0.7686, 0.1801], ["O", 0.9578, 0.0821, 0.4078], ["O", 0.6157, 0.1561, 0.4601], ["O", 0.6417, 0.1921, 0.0207], ["O", 0.7645, 0.0864, 0.8275], ["O", 0.2735, 0.7625, 0.8326], ["O", 0.9697, 0.8459, 0.9774], ["Sn", 0.536, 0.7101, 0.2412], ["Sn", 0.1939, 0.4822, 0.4022], ["O", 0.4146, 0.1366, 0.0843], ["O", 0.563, 0.35, 0.1372], ["Sn", 0.7801, 0.1043, 0.4474], ["O", 0.307, 0.3567, 0.0704], ["Al", 0.1997, 0.635, 0.8698], ["O", 0.6621, 0.6342, 0.1158], ["O", 0.0105, 0.2558, 0.5248], ["O", 0.739, 0.7741, 0.9336], ["O", 0.4809, 0.6625, 0.5642], ["O", 0.7829, 0.2151, 0.6014], ["O", 0.2145, 0.5578, 0.7404], ["O", 0.3887, 0.9656, 0.2595], ["O", 0.6418, 0.6301, 0.7576], ["O", 0.5463, 0.8475, 0.1414], ["Al", 0.5696, 0.5603, 0.6395], ["Sn", 0.1253, 0.7953, 0.4772], ["Al", 0.9219, 0.8791, 0.6127], ["Sn", 0.819, 0.7901, 0.3613], ["O", 0.2353, 0.2969, 0.6949], ["O", 0.8189, 0.338, 0.9151], ["O", 0.1423, 0.7932, 0.1497], ["Al", 0.3787, 0.922, 0.4077], ["Sn", 0.8289, 0.5862, 0.1546], ["O", 0.2417, 0.3054, 0.4354], ["Al", 0.739, 0.0352, 0.2047], ["O", 0.4461, 0.2947, 0.5722], ["O", 0.911, 0.4997, 0.546], ["Al", 0.0244, 0.0893, 0.5543], ["O", 0.8557, 0.0195, 0.5889], ["O", 0.9984, 0.1199, 0.7181], ["O", 0.0406, 0.447, 0.3505], ["Al", 0.0296, 0.7277, 0.2131], ["Sn", 0.024, 0.5607, 0.6709], ["O", 0.0106, 0.5881, 0.1564], ["Al", 0.6317, 0.8597, 0.0087], ["O", 0.5218, 0.748, 0.9491], ["O", 0.5607, 0.084, 0.6955], ["Sn", 0.4129, 0.4171, 0.1957], ["O", 0.2817, 0.7897, 0.568], ["O", 0.7919, 0.4127, 0.1579], ["O", 0.3589, 0.0581, 0.471], ["O", 0.9983, 0.7757, 0.3543], ["Sn", 0.6117, 0.2525, 0.6037], ["O", 0.5875, 0.0664, 0.1992], ["O", 0.2562, 0.4857, 0.2398], ["O", 0.2196, 0.97, 0.7674], ["Al", 0.5146, 0.3763, 0.8308], ["O", 0.4291, 0.8867, 0.7388], ["Sn", 0.9429, 0.451, 0.9032], ["Al", 0.8455, 0.1215, 0.711], ["O", 0.9067, 0.0142, 0.1672], ["O", 0.2145, 0.173, 0.9164], ["O", 0.2059, 0.6555, 0.4094], ["Sn", 0.3884, 0.212, 0.4355], ["O", 0.8412, 0.7845, 0.5286], ["O", 0.4433, 0.2597, 0.8896], ["O", 0.9999, 0.415, 0.7533], ["O", 0.7637, 0.9576, 0.3413], ["Sn", 0.3986, 0.8594, 0.9071]]}, "structure_after_r2scan": {"lattice_angstrom": [[11.785, 0.287, 0.039], [0.287, 11.558, 0.036], [0.039, 0.036, 11.615]], "sites_fractional": [["O", 0.2188, 0.9029, 0.3762], ["O", 0.2411, 0.5845, 0.9982], ["O", 0.1299, 0.4458, 0.5603], ["O", 0.6272, 0.2901, 0.7801], ["Al", 0.8734, 0.8938, 0.0815], ["O", 0.4928, 0.9025, 0.5078], ["Al", 0.9792, 0.389, 0.4563], ["O", 0.3411, 0.92, 0.053], ["Al", 0.3525, 0.6738, 0.4823], ["O", 0.6864, 0.6397, 0.5558], ["O", 0.6425, 0.7594, 0.3679], ["O", 0.7318, 0.9431, 0.0806], ["Sn", 0.6539, 0.6275, 0.9295], ["O", 0.8346, 0.3662, 0.3975], ["Al", 0.5308, 0.2013, 0.1521], ["O", 0.4139, 0.7599, 0.3652], ["Al", 0.5782, 0.7686, 0.5131], ["Al", 0.5323, 0.9473, 0.6478], ["Al", 0.1661, 0.2758, 0.5582], ["Al", 0.8362, 0.3046, 0.2605], ["Sn", 0.9085, 0.737, 0.8677], ["O", 0.9705, 0.2636, 0.2158], ["Sn", 0.6982, 0.3479, 0.0258], ["Sn", 0.2342, 0.9155, 0.2], ["O", 0.8636, 0.6243, 0.7399], ["Al", 0.28, 0.8531, 0.7061], ["Sn", 0.0072, 0.1048, 0.249], ["O", 0.0451, 0.7228, 0.6101], ["Al", 0.4622, 0.9917, 0.1339], ["O", 0.3444, 0.5153, 0.5003], ["O", 0.4453, 0.2732, 0.2789], ["Sn", 0.3208, 0.4334, 0.6521], ["O", 0.8417, 0.5719, 0.9755], ["O", 0.5959, 0.4656, 0.9378], ["O", 0.6398, 0.4333, 0.5679], ["O", 0.8101, 0.6046, 0.331], ["Sn", 0.1582, 0.4823, 0.0975], ["Al", 0.7563, 0.7285, 0.669], ["O", 0.6402, 0.8348, 0.6413], ["O", 0.0538, 0.6361, 0.8498], ["O", 0.1726, 0.122, 0.5887], ["O", 0.1524, 0.0655, 0.1824], ["Sn", 0.7656, 0.5087, 0.4757], ["Sn", 0.6058, 0.1242, 0.863], ["O", 0.857, 0.8406, 0.7398], ["O", 0.4866, 0.5548, 0.2545], ["O", 0.761, 0.1763, 0.2765], ["O", 0.0455, 0.9347, 0.5553], ["O", 0.5397, 0.9754, 0.944], ["O", 0.0557, 0.387, 0.0175], ["O", 0.4669, 0.4787, 0.732], ["Al", 0.3313, 0.2282, 0.9847], ["Sn", 0.1648, 0.1267, 0.7627], ["O", 0.871, 0.7683, 0.1827], ["O", 0.9493, 0.0852, 0.4101], ["O", 0.6043, 0.1657, 0.4638], ["O", 0.6446, 0.1866, 0.0234], ["O", 0.764, 0.0807, 0.8285], ["O", 0.2871, 0.7555, 0.8305], ["O", 0.9665, 0.8403, 0.9813], ["Sn", 0.5361, 0.7131, 0.2431], ["Sn", 0.2011, 0.4839, 0.4031], ["O", 0.4143, 0.1389, 0.082], ["O", 0.5584, 0.351, 0.1284], ["Sn", 0.7729, 0.1004, 0.4495], ["O", 0.3045, 0.3585, 0.0696], ["Al", 0.2057, 0.6332, 0.8622], ["O", 0.6679, 0.638, 0.1167], ["O", 0.0247, 0.2561, 0.5137], ["O", 0.7398, 0.774, 0.9323], ["O", 0.4809, 0.6646, 0.5671], ["O", 0.7793, 0.2113, 0.598], ["O", 0.2224, 0.5518, 0.7346], ["O", 0.3827, 0.9669, 0.2591], ["O", 0.6449, 0.6279, 0.7601], ["O", 0.5456, 0.85, 0.1422], ["Al", 0.5713, 0.5623, 0.6446], ["Sn", 0.1254, 0.7988, 0.4746], ["Al", 0.9238, 0.8694, 0.6092], ["Sn", 0.8161, 0.7874, 0.3625], ["O", 0.2388, 0.2925, 0.6931], ["O", 0.8257, 0.327, 0.9216], ["O", 0.1454, 0.7879, 0.1572], ["Al", 0.3747, 0.9272, 0.409], ["Sn", 0.8319, 0.5843, 0.1563], ["O", 0.2581, 0.3077, 0.4384], ["Al", 0.7313, 0.0364, 0.2062], ["O", 0.4468, 0.3021, 0.5789], ["O", 0.917, 0.5012, 0.5452], ["Al", 0.0287, 0.0945, 0.5501], ["O", 0.8383, 0.0067, 0.588], ["O", 0.9908, 0.118, 0.7094], ["O", 0.0538, 0.4468, 0.3418], ["Al", 0.0277, 0.7297, 0.2128], ["Sn", 0.0289, 0.5614, 0.6717], ["O", 0.0111, 0.5901, 0.1544], ["Al", 0.6314, 0.8597, 0.0102], ["O", 0.5256, 0.7479, 0.9516], ["O", 0.5598, 0.0883, 0.6967], ["Sn", 0.4116, 0.4237, 0.1888], ["O", 0.278, 0.7909, 0.5702], ["O", 0.7851, 0.4126, 0.1611], ["O", 0.3549, 0.0682, 0.4658], ["O", 0.9962, 0.7795, 0.3543], ["Sn", 0.6124, 0.2585, 0.6111], ["O", 0.5804, 0.0664, 0.2038], ["O", 0.2584, 0.4938, 0.238], ["O", 0.2006, 0.961, 0.7742], ["Al", 0.5182, 0.3814, 0.8384], ["O", 0.4209, 0.9, 0.7394], ["Sn", 0.9436, 0.4381, 0.9044], ["Al", 0.8405, 0.1084, 0.707], ["O", 0.897, 0.012, 0.17], ["O", 0.2183, 0.1724, 0.9122], ["O", 0.2096, 0.6583, 0.4097], ["Sn", 0.4117, 0.2138, 0.4353], ["O", 0.8368, 0.7794, 0.5295], ["O", 0.4445, 0.2655, 0.8908], ["O", 0.0076, 0.413, 0.755], ["O", 0.7571, 0.9576, 0.3437], ["Sn", 0.4004, 0.8588, 0.9066]]}, "run_times": ["r²SCAN and HSE06 on the channel's crystal in our DFT code (8 atoms): 41 s on 16 vCPUs (AMD EPYC).", "melt, quench and vibrations of the glass with PET-MAD, 6 runs (121 atoms): 2,527 to 3,013 s each on 4 vCPUs (AMD EPYC).", "r²SCAN relaxation of the glass in our DFT code, 6 runs (121 atoms): 102 to 208 s each on 16 vCPUs (AMD EPYC, Intel Xeon).", "levels of the glass in our DFT code, once with HSE06 and twice with dielectric-dependent PBE0, 6 runs (121 atoms): 276 to 430 s each on 16 vCPUs (AMD EPYC, Intel Xeon).", "melt and quench of the insulator on the channel with PET-MAD, 10 runs (243 atoms): 783 to 2,420 s each on 16 vCPUs (AMD EPYC, Intel Xeon).", "r²SCAN relaxation of the stack in our DFT code, 10 runs (243 atoms): 183 to 547 s each on 16 vCPUs (AMD EPYC, Intel Xeon)."]}